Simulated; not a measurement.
{"formula": "Li4Pd3", "space_group": "I4/mmm", "property": "electric field gradients and quadrupole couplings", "method": {"name": "r²SCAN", "program": "our DFT code", "known_error": "In our tests on 74 crystals, 83 quadrupole couplings of various elements lay typically 10% from the measured ones, and within 25% four times in five, though small ones can be far off."}, "notes": ["The gradients are for atoms at rest. Vzz is the tensor's principal value of largest size. A coupling is the size of eQVzz/h, for the isotope's tabulated quadrupole moment Q (Stone, IAEA, INDC(NDS)-0833, 2021). A site's number counts its element's sites in the structure's order."], "caution": "Some of these results are doubtful; see the notes after them.", "values": {"sites": {"Li1": {"Vzz_1e21_V_per_m2": 0.01}, "Li2": {"Vzz_1e21_V_per_m2": -0.02}, "Pd1": {"Vzz_1e21_V_per_m2": 1.41, "asymmetry": 0.0, "isotope": "105Pd", "quadrupole_coupling_size_MHz": 22.6, "highest_NQR_line_MHz": 6.77}, "Pd2": {"Vzz_1e21_V_per_m2": 3.13, "asymmetry": 0.0, "isotope": "105Pd", "quadrupole_coupling_size_MHz": 50.0, "highest_NQR_line_MHz": 15.0}}}, "structure": {"cell": {"a": 2.981, "c": 21.128}, "sites": [["Li", "4e", 0, 0, 0.2921], ["Li", "4e", 0, 0, 0.4302], ["Pd", "2a", 0, 0, 0], ["Pd", "4e", 0, 0, 0.1411]], "relaxed_in": "r²SCAN", "starting_structure": "a calculated one from the Alexandria database"}, "ground_state": {"method": "r²SCAN", "program": "our DFT code", "energy_above_hull_meV_per_atom": 21, "magnetic_order": "none"}, "notes_on_the_results": {"notes": ["The gradient at Pd1 and Pd2 is what is left of large parts that cancel. In our repeats of gradients over 0.3 × 10²¹ V/m² that passed our other checks, our DFT code's and VASP's sizes differed by over a quarter at 3 of 36 sites of Pd and 12 of 55 of Pt.", "At Pd1 and Pd2, a coarser mesh of k-points may change the gradient by up to a quarter, or by 0.04 × 10²¹ V/m² where it is small.", "At Li1 the asymmetry comes out as 0.00, with Vzz along c, and 7Li's coupling and highest NQR line as 0.014 and 0.007 MHz. Only Vzz is given as a value, and it shows only that the gradient is near zero, since in a metal so small a one may be mostly the k-mesh's noise.", "At Li2 the asymmetry comes out as 0.00, with Vzz along c, and 7Li's coupling and highest NQR line as 0.019 and 0.01 MHz. Only Vzz is given as a value, and it shows only that the gradient is near zero, since in a metal so small a one may be mostly the k-mesh's noise."]}, "run_times": {"this_property": ["Our DFT code, r²SCAN single point with electric field gradients (7 atoms, 4,608 k-points): 12 s on 16 vCPUs (Intel Xeon).", "Our DFT code, r²SCAN single point with electric field gradients (7 atoms, 2,048 k-points): 34 s on 4 vCPUs (Intel Xeon).", "Together these used 5.5 vCPU-minutes."]}}